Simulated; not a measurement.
{"series": "Loss of a proton from Ta(V) with n × catecholate, at a net charge of 0", "what_changes": "the number of ligands, n", "about": "These values are gathered from the members' own records, and the series may have further members that aren't given here. A pair of members is compared in the methods that have both. The methods disagree on it if two put it in opposite orders, each by more than any stated margin, and it's otherwise too close to tell if one is within that margin. Signs are counted likewise. A percentage is null where the mean size is within the margin. Agreement between methods doesn't show that they're right.", "quantities": [{"quantity": "pKa, with 12 outer waters", "methods_and_checks": ["Single points in def2-TZVPD and SMD water, with any CCSD(T) in a local approximation (DLPNO) and near its basis limit, on B3LYP-D4's structures and vibrations of the lowest forms that a learned potential proposed, at 25 °C. Any CCSD(T) has ωB97M-V's outer waters. All methods share their arrangements, which scatter by about 6 kJ/mol a solute, so small differences between members may be chance. Against 183 pKa values of complexes and oxoacids that were measured, or follow from measured constants, ωB97M-V's values with 12 outer waters were 1.6 powers of ten off on average (26% of their mean size), with a mean error of −0.3. The other methods' average misses were: PBE0-D3(BJ) 2.2, r²SCAN-D4 2.6, CCSD(T) 2.1 (on 81). Between like-charged cases that differ only in the ion or the ligand, the 1548 changes were off by 55% of their measured mean size, and 90% of the 1221 of a power of ten or more had the right sign. Within one oxidation state, the 563 changes were off by 80% of their measured mean size, and 85% of the 362 of a power of ten or more had the right sign. The check of ωB97M-V, whose marks were 2 powers of ten, 50% and 85%, was missed. ", {"for": ["n = 1"], "about": "The local approximation can err more for a metal's oxo ions than for other species. On seven such reactions it was within 0.04 eV of canonical CCSD(T) for four, and off by 1.0, 2.2 and 2.3 powers of ten for the rest, the last being for HMnO₄'s pKa with no outer waters, which it puts at −2.0 against the canonical −4.3 (about 50% off)."}], "members": [{"member": "n = 1", "note": "[Ta(C₆H₄O₂)(OH)₃(H₂O)] ⇌ [TaO(C₆H₄O₂)(OH)₂(H₂O)]⁻ + H⁺.", "ωB97M-V": 4.5, "PBE0-D3(BJ)": 4.4, "r²SCAN-D4": 4.3}, {"member": "n = 2", "note": "[Ta(C₆H₄O₂)₂(OH)(H₂O)₂] ⇌ [Ta(C₆H₄O₂)₂(OH)₂]⁻ + H₂O + H⁺.", "ωB97M-V": 1.8, "PBE0-D3(BJ)": -1.2, "r²SCAN-D4": -0.3}]}, {"quantity": "pKa, with no outer waters", "methods_and_checks": ["Single points in def2-TZVPD and SMD water, with any CCSD(T) in a local approximation (DLPNO) and near its basis limit, on B3LYP-D4's structures and vibrations of the lowest forms that a learned potential proposed, at 25 °C. Each species' form was chosen by ωB97M-V, allowing for outer waters, and so needn't be its lowest without them, or in another method. Against 184 pKa values of complexes and oxoacids that were measured, or follow from measured constants, ωB97M-V's values with no outer waters were 3.7 powers of ten off on average (61% of their mean size), with a mean error of −1.6. The other methods' average misses were: PBE0-D3(BJ) 3.7, r²SCAN-D4 3.6, LC-ωPBE-D3(BJ) 3.8, CCSD(T) 4.3 (on 98). Between like-charged cases that differ only in the ion or the ligand, the 1583 changes were off by 91% of their measured mean size, and 87% of the 1256 of a power of ten or more had the right sign. Within one oxidation state, the 564 changes were off by 118% of their measured mean size, and 85% of the 363 of a power of ten or more had the right sign. The check of ωB97M-V, whose marks were 2 powers of ten, 50% and 85%, was missed. ", {"for": ["n = 1"], "about": "The local approximation can err more for a metal's oxo ions than for other species. On seven such reactions it was within 0.04 eV of canonical CCSD(T) for four, and off by 1.0, 2.2 and 2.3 powers of ten for the rest, the last being for HMnO₄'s pKa with no outer waters, which it puts at −2.0 against the canonical −4.3 (about 50% off)."}], "members": [{"member": "n = 1", "note": "[Ta(C₆H₄O₂)(OH)₃(H₂O)] ⇌ [TaO(C₆H₄O₂)(OH)₂(H₂O)]⁻ + H⁺.", "ωB97M-V": 3.9, "PBE0-D3(BJ)": 6.5, "r²SCAN-D4": 5.7, "LC-ωPBE-D3(BJ)": 6.8}, {"member": "n = 2", "note": "[Ta(C₆H₄O₂)₂(OH)(H₂O)₂] ⇌ [Ta(C₆H₄O₂)₂(OH)₂]⁻ + H₂O + H⁺.", "ωB97M-V": -4.7, "PBE0-D3(BJ)": -3.0, "r²SCAN-D4": -3.3, "LC-ωPBE-D3(BJ)": -2.9}]}]}